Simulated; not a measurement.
{"formula": "Dy4Si2O7S3", "space_group": "I4_1/amd", "property": "orbital make-up of the electronic states", "method": {"name": "r²SCAN, with Löwdin's projections of the states", "program": "our DFT code", "known_error": "In our tests on 61 crystals, our DFT code and VASP agreed within 0.05 eV on a centre and 1 point on a share nine times in ten, but another choice of orbitals often changes a share by 10 to 60% of itself, and typically moves a centre by 0.1 eV, or by 0.3 for an early metal's d and 0.7 for a metal's p."}, "notes": ["Our DFT code projects the states on free atoms' orbitals, made orthogonal by Löwdin's method, and our own script averages over energy, so counts and shares are approximate.", "A shell's centre is the mean energy of the middle 80% of its filled states, over all its element's atoms, and its marks are the means around their 10% and 90% points. Its count includes its share of the bonds, so a formally empty shell has one too.", "What a shell has below the lowest energy that is counted, as in the 2s bands of N, O and F, is left out, so its count can be short.", "Energies are from the valence-band top, and states are counted down to −12 eV. A shell may have gaps between its marks, so its centre is a mean and needn't be a level. Weight in a distant band can pull a mark far out, and the centre too.", "The shares of the highest filled and the lowest empty state are means over any states that are degenerate with them. Those within 0.3 eV can differ, since a flatter band nearby can outweigh that state.", "The rest of the states lies in shells that aren't named, such as most elements' outer s, or in no orbital, as between the atoms. Most metals' empty p shells aren't projected on, so their neighbours' counts and shares take in part of that weight.", "The d shell of Dy is wide enough to take in part of the neighbours' states, so its weight in the filled states can be too high.", "The remaining notes are on the crystal's structure and ground state.", "Dy is calculated as trivalent, with its 4f electrons held in the core, so their moment and levels are left out. Its PAW file is pslibrary's, regenerated with an added f projector that was set by agreement with VASP.", "The gap in r²SCAN is usually too narrow, but the 4f levels that are left out, above all Pr's and Tb's, can really lie inside a wide gap, and make the real one narrower still."], "values": {"filled_shells": {"Dy 5d": {"electrons_per_atom": 1.4, "centre_eV": -4.02, "lower_mark_eV": -9.5, "upper_mark_eV": -1.2}, "Si 3p": {"electrons_per_atom": 0.9, "centre_eV": -6.36, "lower_mark_eV": -8.3, "upper_mark_eV": -4.5}, "O 2p": {"electrons_per_atom": 5.0, "centre_eV": -4.73, "lower_mark_eV": -7.3, "upper_mark_eV": -2.8}, "S 3p": {"electrons_per_atom": 4.8, "centre_eV": -1.68, "lower_mark_eV": -3.5, "upper_mark_eV": -0.5}}, "shares_within_0.3_eV_of_the_valence_band_top_percent": {"S 3p": 80, "O 2p": 12, "Dy 5d": 5, "Si 3p": 1, "the rest": 2}, "shares_within_0.3_eV_of_the_conduction_band_bottom_percent": {"Dy 5d": 80, "O 2p": 3, "S 3p": 2, "Si 3p": 1, "the rest": 15}, "shares_of_the_highest_filled_state_percent": {"S 3p": 90, "O 2p": 5, "Dy 5d": 3, "the rest": 1}, "shares_of_the_lowest_empty_state_percent": {"Dy 5d": 81, "O 2p": 4, "the rest": 14}}, "structure": {"origin_choice": 2, "cell": {"a": 11.644, "c": 13.615}, "sites": [["Dy", "16g", 0.1722, 0.4222, 0.875], ["Dy", "16h", 0, 0.0134, 0.3408], ["Si", "16h", 0, 0.1247, 0.0961], ["O", "8e", 0, 0.25, 0.1484], ["O", "16h", 0, 0.0173, 0.1738], ["O", "32i", 0.1228, 0.1087, 0.0416], ["S", "4a", 0, 0.75, 0.125], ["S", "4b", 0, 0.25, 0.375], ["S", "16f", 0.3535, 0, 0]], "relaxed_in": "r²SCAN", "starting_structure": "a measured one from the Crystallography Open Database"}, "ground_state": {"method": "r²SCAN", "program": "our DFT code", "energy_above_hull_meV_per_atom": 0, "magnetic_order_without_4f_moments": "none"}, "run_times": {"this_property": ["Our DFT code, r²SCAN single point with density of states (64 atoms, 3×3×3 k-mesh, 7×7×7 k-mesh for the density of states): 2.3 min on 16 vCPUs (AMD EPYC)."]}}